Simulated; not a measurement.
{"formula": "CaNi3P2", "space_group": "C2/m", "property": "plasma frequency and Fermi velocity", "method": {"name": "r²SCAN", "program": "The DFT code and BoltzTraP2 26.3.1", "known_error": "In our tests on 28 metals, its plasma frequencies missed the measured ones by 13% in the median and were mostly too high, most of all in the magnets Fe and FeSn, at 1.7 and 2.6 times the measured."}, "notes": ["BoltzTraP2 interpolated the bands from 1828 irreducible k-points. The sums over the Fermi surface are at 300 K, without spin–orbit coupling. The plasma frequency is Drude's, unscreened. All electrons are taken to have one mean free path λ, which isn't calculated. Correlations that make electrons heavier are left out."], "values": {"plasma_frequency_eV": 2.48, "rms_fermi_velocity_1e5_m_per_s": 2.41, "resistivity_times_mean_free_path_1e-16_ohm_m2": 21.7, "lowest_plasma_frequency_eV": 1.78, "highest_plasma_frequency_eV": 3.07, "resistivity_times_mean_free_path_along_best_axis_1e-16_ohm_m2": 14.2, "resistivity_times_mean_free_path_along_worst_axis_1e-16_ohm_m2": 33.8}, "structure": {"cell": {"a": 14.997, "b": 3.665, "c": 9.158, "beta": 106.7}, "sites": [["Ca", "2a", 0, 0, 0], ["Ca", "4i", 0.1534, 0, 0.6996], ["Ni", "2d", 0, 0.5, 0.5], ["Ni", "4i", 0.0492, 0, 0.3358], ["Ni", "4i", 0.2203, 0, 0.3939], ["Ni", "4i", 0.3201, 0, 0.0291], ["Ni", "4i", 0.3703, 0, 0.791], ["P", "4i", 0.2009, 0, 0.1345], ["P", "4i", 0.3609, 0, 0.5476], ["P", "4i", 0.4688, 0, 0.2254]], "relaxed_in": "r²SCAN", "starting_structure": "a calculated one from the Alexandria database"}, "ground_state": {"method": "r²SCAN", "program": "dft", "energy_above_hull_meV_per_atom": 10, "magnetic_order": "none"}, "notes_on_the_results": {"notes": ["The plasma frequency is 3.07 eV along b, 2.41 at 8° from the normal to the bc plane and 1.78 at 8° from c, with a root mean square of 2.48. On their own k-mesh, these sums have 0.54 states per eV and atom at the Fermi level.", "The resistivity times λ is 14.2 × 10⁻¹⁶ Ω m² along b, 26.0 at 6° from the normal to the bc plane and 33.8 at 6° from c, with a harmonic mean of 21.7."]}, "run_times": {"this_property": ["r²SCAN single point with band energies, 9 runs (18 atoms, 225 k-points): from 21 s (bands at 104 k-points) to 62 s (bands at 609 k-points) on 16 vCPUs (AMD EPYC), summing to 6.3 min.", "BoltzTraP2, band interpolation and Boltzmann transport, 4 runs (18 atoms, 9 bands): from 3 s (104 irreducible k-points) to 18 s (1,828 irreducible k-points) on 4 vCPUs (Intel Xeon), summing to 30 s.", "Together these used 1.7 vCPU-hours."]}}